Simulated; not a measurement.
{"formula": "Mn5(HPO4)2(PO4)2·4H2O", "space_group": "C2/c", "property": "a calculation that gave no result", "of": {"calculation": "magnetocrystalline anisotropy", "settings": {"functional": "r2SCAN", "self-consistent": false}}, "method": {"name": "magnetocrystalline anisotropy, for the crystal as relaxed in r²SCAN+U (U = 1.7 eV on Mn)", "program": "dft"}, "notes": ["The remaining notes are on the crystal's structure and ground state.", "In our tests on oxides of divalent Mn or Ni, the gap in r²SCAN with a U was mostly too narrow, by up to 1.8 eV.", "r²SCAN+U can choose the wrong magnetic order, or give one to a crystal that really has none."], "caution": "The crystal's structure or ground state is in some doubt; see the notes after the results.", "structure": {"cell": {"a": 17.586, "b": 9.121, "c": 9.518, "beta": 96.47}, "sites": [["Mn", "4e", 0, 0.1033, 0.25], ["Mn", "8f", 0.1744, 0.0285, 0.8648], ["Mn", "8f", 0.1824, 0.4117, 0.8149], ["H", "8f", 0.0224, 0.2806, 1.0121], ["H", "8f", 0.0329, 0.4511, 0.8571], ["H", "8f", 0.0653, 0.4086, 0.2781], ["H", "8f", 0.2029, 0.3681, 0.5206], ["H", "8f", 0.2343, 0.1538, 0.5862], ["P", "8f", 0.0829, 0.1802, 0.5892], ["P", "8f", 0.1602, 0.2615, 0.1275], ["O", "8f", 0.0122, 0.2873, 0.5799], ["O", "8f", 0.0749, 0.2683, 0.1568], ["O", "8f", 0.0767, 0.0687, 0.7066], ["O", "8f", 0.077, 0.4865, 0.3485], ["O", "8f", 0.0837, 0.1079, 0.4441], ["O", "8f", 0.1555, 0.2711, 0.6314], ["O", "8f", 0.1633, 0.2368, 0.9668], ["O", "8f", 0.2007, 0.133, 0.2104], ["O", "8f", 0.2018, 0.4047, 0.1729], ["O", "8f", 0.2416, 0.4192, 0.47]], "relaxed_in": "r²SCAN+U (U = 1.7 eV on Mn)", "starting_structure": "a measured one from the Crystallography Open Database"}, "ground_state": {"method": "r²SCAN+U", "program": "dft", "energy_above_hull_meV_per_atom": 0, "magnetic_order": "ferrimagnetic", "kind_of_order_is_decided_in_this_method": false}, "notes_on_the_results": {"notes": ["The anisotropy is not settled, since the spins' response to spin–orbit coupling comes out unstable. An unstable response may be the method's fault, or the calculated collinear order may be no minimum.", "The remaining notes are on the crystal's structure and ground state.", "The magnetic order is undecided, since the lowest states are too close to rank with confidence."]}, "run_times": {"this_calculation": ["r²SCAN single point with force-theorem magnetic anisotropy, stopped by an error, 3 runs (78 atoms, 18 k-points, spin-polarised): 3.4 to 5.8 min each on 16 vCPUs (AMD EPYC), summing to 13 min."]}}